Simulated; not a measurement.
{"formula": "Rb2ZrCl2F4", "space_group": "C2/m", "property": "Bader charges", "method": {"name": "r²SCAN, with Bader's analysis of the density", "program": "our DFT code", "known_error": "In our tests on over 100 crystals, our DFT code's and VASP's mean charges of an element differed by 0.01 e in the median, and by about 0.3 e at most, in perchlorates, where our DFT code's match a calculation with all the electrons."}, "notes": ["A Bader charge is not an oxidation state: in a salt it's usually smaller, and in an alloy it also counts how the atoms share the space.", "Our own script averages the atoms' charges, and gives any maximum of the density on a bond between two like atoms of a non-metal or metalloid to those atoms.", "The remaining notes are on the crystal's structure and ground state.", "The gap of a halide in r²SCAN is typically 25 to 35% too narrow, by our tests."], "values": {"mean_charges_e": {"Rb": 0.9, "Zr": 2.76, "Cl": -0.74, "F": -0.77}, "mean_basin_volumes_Å3": {"Rb": 27.0, "Zr": 10.4, "Cl": 33.8, "F": 17.6}}, "structure": {"cell": {"a": 12.402, "b": 6.302, "c": 5.207, "beta": 93.78}, "sites": [["Rb", "4i", 0.3623, 0, 0.3505], ["Zr", "2a", 0, 0, 0], ["Cl", "4i", 0.1858, 0, 0.8244], ["F", "8j", 0.0478, 0.2309, 0.2443]], "relaxed_in": "r²SCAN", "starting_structure": "a calculated one from the Alexandria database"}, "ground_state": {"method": "r²SCAN", "program": "our DFT code", "energy_above_hull_meV_per_atom": 40, "magnetic_order": "none"}, "run_times": {"this_property": ["Our DFT code, r²SCAN single point with Bader charges (9 atoms, 192 k-points): 11 s on 4 vCPUs (Intel Xeon)."]}}